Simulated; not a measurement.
{"formula": "TlScI4", "space_group": "C2/m", "property": "spin–orbit splittings at the band edges", "method": {"name": "r²SCAN with spin–orbit coupling", "program": "dft", "known_error": "In our tests on 11 semiconductors with no atom heavier than tellurium, r²SCAN's split-off energies were typically 5% under the measured ones (in Carrier and Wei, arXiv:cond-mat/0403409), while its gaps are usually too narrow, and its spin splittings have had only one test against measurement (Sakano et al., arXiv:1205.3005)."}, "notes": ["The bands, and so the gap, were made self-consistent with spin–orbit coupling, with no atom moved.", "The crystal has an inversion, which with time reversal keeps every level twofold, so no band's spins are split.", "Coordinates of k are in the reciprocal axes of the conventional cell.", "The remaining notes are on the crystal's structure and ground state.", "The gap of a halide in r²SCAN+rVV10 is typically 25 to 35% too narrow, by our tests.", "With spin–orbit coupling a gap in r²SCAN+rVV10 is usually too narrow, so it needn't be nearer the real one than the gap without."], "values": {"r²SCAN_gap_without_the_coupling_eV": 1.36, "r²SCAN_gap_with_the_coupling_eV": 1.2, "valence_top_at": "zone-boundary point k = (0, 0, 0.5)", "conduction_bottom_at": "zone-boundary point k = (1, 0, −0.5)", "valence_spin_splitting_meV": 0, "valence_spin_splitting_coefficient_α_eV_Å": 0, "conduction_spin_splitting_meV": 0, "conduction_spin_splitting_coefficient_α_eV_Å": 0}, "structure": {"cell": {"a": 13.691, "b": 4.237, "c": 8.515, "beta": 104.94}, "sites": [["Tl", "2a", 0, 0, 0], ["Sc", "2d", 0, 0.5, 0.5], ["I", "4i", 0.1219, 0, 0.4065], ["I", "4i", 0.3644, 0, 0.1844]], "relaxed_in": "r²SCAN+rVV10", "starting_structure": "a calculated one from the Alexandria database"}, "ground_state": {"method": "r²SCAN+rVV10", "program": "dft", "energy_above_hull_meV_per_atom": 46, "magnetic_order": "none"}, "notes_on_the_results": {"notes": ["Without the coupling, neither edge is a threefold level that lies clear of the other bands, so no split-off energy is given."]}, "run_times": {"this_property": ["r²SCAN single point, 2 runs (6 atoms): 9 s (48 k-points) and 24 s (200 k-points) on 4 vCPUs (Intel Xeon).", "r²SCAN single point with band energies, 4 runs (6 atoms, 48 k-points): from 10 s (bands at 20 k-points) to 29 s (bands at 100 k-points) on 4 vCPUs (Intel Xeon), summing to 68 s.", "r²SCAN+SOC single point with band energies (6 atoms, 48 k-points, with a search for the band edges over many further k-points): 10 s on 16 vCPUs (Intel Xeon).", "Together these used 9.4 vCPU-minutes."]}}